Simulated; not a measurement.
{"formula": "Ag3Hg2In3Te8", "space_group": "P-4", "property": "lattice thermal conductivity", "of": {"temperature_K": 600}, "method": {"name": "the phonons' Boltzmann equation with three-phonon, four-phonon and isotope scattering, and wave-like tunnelling between branches, on forces from r²SCAN+rVV10", "program": "The DFT code, phono3py 4.13 and FourPhonon 1.3, with our own scripts for the force constants", "known_error": "In our tests near 300 K, some in PBEsol, crystals that were too anharmonic for this method or had imaginary modes came out at 0.3 to 4 times the measured value."}, "notes": ["The crystal is taken as perfectly ordered, and any mixing of its elements on one kind of site, as in a solid solution, would usually lower the conductivity, and greatly if their masses differ widely.", "An element's sites are numbered in the order in which the structure lists them.", "Wavevectors q are in the reciprocal axes of the conventional cell.", "The values leave out spin–orbit coupling.", "The remaining notes are on the crystal's structure and ground state.", "The ground state's band edges weren't searched for again with spin–orbit coupling, so its gap with that may be too wide. The ground state's two gaps alone don't show whether spin–orbit coupling has inverted the bands.", "r²SCAN+rVV10 puts Cu's and Ag's filled d levels too high, so such a compound's gap is typically 0.6 to 1.1 eV too narrow, and can close.", "With spin–orbit coupling a gap in r²SCAN+rVV10 is usually too narrow, unless the bands are inverted, so it needn't be nearer the real one than the gap without."], "caution": "Some of these results are doubtful; see the notes after them.", "structure": {"cell": {"a": 6.488, "c": 12.83}, "sites": [["Ag", "1a", 0, 0, 0], ["Ag", "2g", 0, 0.5, 0.2454], ["Hg", "1b", 0, 0, 0.5], ["Hg", "1d", 0.5, 0.5, 0.5], ["In", "1c", 0.5, 0.5, 0], ["In", "2g", 0, 0.5, 0.7504], ["Te", "4h", 0.2463, 0.2478, 0.1237], ["Te", "4h", 0.2452, 0.747, 0.3711]], "relaxed_in": "r²SCAN+rVV10", "starting_structure": "a calculated one from the Materials Project"}, "values": {"conductivity_W_per_m_K": null}, "ground_state": {"method": "r²SCAN+rVV10", "program": "dft", "energy_above_hull_meV_per_atom": 3, "magnetic_order": "none"}, "notes_on_the_results": {"notes": ["The conductivity isn't settled, since in displacements as large as thermal motion's at 600 K the cubic forces are 34.6% of the harmonic ones, and we trust force constants of the lattice at rest only up to 30%. The fitted force constants give no imaginary phonon.", "Its phonons' widths are on average 14.6% of their frequencies, where we trust this perturbation theory only up to 8%. Without four-phonon scattering, whose calculated rates are unsure once they are so high, the mean width would be 7.4%. The solution itself came to 0.35 W/(m K), as a mean over directions. That and the figures below may be far off, and count as no values. In our tests, crystals that were too anharmonic mostly came out at 0.4 to 0.9 times their measured conductivities, but CuI at 4 times. The force constants were fitted to the forces in 86 randomly displaced supercells, without the long-range forces of Born charges, for which the crystal's gap in r²SCAN+rVV10 is too narrow.", "By direction, the solution came to 0.37 W/(m K) in the plane of a and b, and 0.31 along c.", "The heat capacity is 1.22 MJ/(m³ K). In displacements as large as classical thermal motion's, the cubic forces are 35% of the harmonic ones. The strongest bonds set that figure, which says little of a loosely held atom. Over all the modes, most of which carry little heat, the phonons' widths are on average 14.6% of their frequencies, and would be 7.4% without four-phonon scattering. Four-phonon collisions make 47% of the scattering of those that carry the heat.", "Half of the heat is carried by phonons below 17 cm⁻¹, and nine tenths below 71, in a spectrum that reaches 175 and whose widest gap runs from 144 to 160. Half is carried by free paths of over 7.5 nm, in modes that hold 0.50% of the heat capacity. Half is carried by phonons that are faster than 1.5 km/s, and half by those that live longer than 4.8 ps. These medians follow whichever modes still carry the heat, so more scattering can raise them.", "By frequency, in steps of 10 cm⁻¹ from zero, the shares of the heat are 30, 22, 10, 7, 4, 6, 10 and 6%, with 5% above 80. By branch, counted from the lowest at each wavevector, the first 6 carry 30, 20, 3, 1, 1 and 1%, and the other 42 together 44%.", "These are the 8 modes with the largest shares of the heat on this mesh of 405 wavevectors, each with its number of equivalent wavevectors, its frequency, speed and lifetime, and their joint share: branch 1 at q = (1/9, 0, 0), ×4, 9 cm⁻¹, 1.6 km/s, 56 ps, 9.1%; branch 2 at q = (1/9, 0, 0), ×4, 10 cm⁻¹, 1.5 km/s, 47 ps, 7.3%; branch 1 at q = (1/9, 0, 1/5), ×8, 8 cm⁻¹, 1.0 km/s, 59 ps, 7.0%; branch 2 at q = (1/9, 0, 1/5), ×8, 12 cm⁻¹, 1.4 km/s, 19 ps, 4.4%; branch 8 at q = (1/9, 0, 1/5), ×8, 25 cm⁻¹, 2.3 km/s, 4.8 ps, 2.8%; branch 1 at q = (0, 0, 1/5), ×2, 8 cm⁻¹, 1.5 km/s, 33 ps, 2.3%; branch 2 at q = (0, 0, 1/5), ×2, 8 cm⁻¹, 1.5 km/s, 33 ps, 2.3%; branch 1 at q = (1/9, 1/9, 0), ×4, 8 cm⁻¹, 0.98 km/s, 38 ps, 2.1%. The modes nearest Γ also stand for the longer waves that the mesh misses, so their shares, and those of the lowest frequencies, depend on the mesh. The four-phonon rates are sampled at random, so the lifetime and share of a mode that is scattered mostly that way can be far off.", "It would be 91% higher without four-phonon scattering, the same with one isotope of each element, and the same by relaxation times, which treat every collision as resisting the flow. Tunnelling between modes gives 38% of it, or 0.13 W/(m K), which is left out of the shares of the heat above. Our own correction for the longest sound waves, which phono3py's mesh samples poorly, gives 11% of the conductivity. In grains of 100 nm, whose walls scatter every phonon, it is 0.31 W/(m K), or 89% as much. That includes 0.13 W/(m K) of tunnelling, which was calculated again with the walls' scattering added to the modes' widths. Of the heat in those grains, tunnelling aside, half is carried below 26 cm⁻¹ and nine tenths below 74, and the lowest three branches carry 44%. With tunnelling, the conductivity within such a grain is 0.32 W/(m K) along a, 0.32 along b and 0.28 along c. Tunnelling isn't calculated again for the mean values without four-phonon scattering and with one isotope of each element, but is held at 0.13 W/(m K).", "By the fitted force constants, the lowest optical mode at Γ is 16 cm⁻¹, with 75% of its kinetic energy on Hg (39% on Hg2 and 36% on Hg1) and 22% on Te (20% on Te2); and the lowest mode of the waves that double the cell, at Z, is 16 cm⁻¹, moving the atoms mostly perpendicular to c, with 64% of its kinetic energy on Hg (37% on Hg1 and 27% on Hg2) and 31% on Te (27% on Te2). Under 40 cm⁻¹ the fit can be off by tens of cm⁻¹, and can hide a weak instability. A mode can be low because its atoms are heavy, so these shares needn't show which atom is held most loosely.", "At 600 K its phonons are strongly damped. Heat then also shifts their frequencies, which is left out, and can change the value by a third or more. This cell is nearly made up of copies of a smaller one, whose branches it folds together, so tunnelling's share isn't settled. In our test, on structures that a learned potential relaxed and with its forces, practically pure MgO, Si and AlN in cells of 16 to 64 atoms got 11 to 25% less conductivity than in their own cells, and up to 22% of it counted as tunnelling, against under 1%.", "A separate calculation of its harmonic spectrum, by frozen waves, found no imaginary mode at its own wavevectors."]}, "run_times": {"this_property": ["Drawing of randomly displaced supercells: 1 s on 4 vCPUs (AMD EPYC).", "r²SCAN+rVV10 single point, 73 runs: from 68 s (48 atoms, 12 k-points) to 6.2 min (64 atoms, 12 k-points) on 4 vCPUs, summing to 3.0 h.", "r²SCAN+rVV10 single point, 17 runs: from 45 s (64 atoms, 8 k-points) to 2.5 min (80 atoms, 36 k-points) on 16 vCPUs, summing to 24 min.", "phono3py and FourPhonon, phonon Boltzmann transport with three-phonon scattering and randomly sampled four-phonon processes, after a fit of force constants to given forces (16 atoms, 405 three-phonon q-points): 3.9 min on 16 vCPUs (AMD EPYC).", "Together these used 20 vCPU-hours."]}}